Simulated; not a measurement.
{"formula": "Ho3CuSiS7", "space_group": "P6_3", "property": "relaxed structure and formation energy", "method": {"name": "r²SCAN", "program": "our DFT code", "known_error": "On compounds of trivalent lanthanides with 4f in the core in our tests, it missed measured volumes by 1.5% and five formation enthalpies by 0.1 eV per atom on average. Its competing phases and elements may have used any of our builds. Put on one zero, their energies agreed within 0.13 meV per atom in nine of ten, but about one magnetic run in fifty ended in another state."}, "notes": ["A learned potential took the relaxation's first steps, and DFT finished it. No distortion of lower symmetry was looked for, except any that an order of spins or orbitals brings, so the crystal may be unstable against one.", "The hull is built from a list of measured and predicted phases of these elements, in the same method. Most of those were relaxed by a learned potential and then loosely by DFT, which in a few left the potential's cell as it was.", "A label such as S1 counts that element's sites, in the structure's order.", "Our list of phases has no other structure of this formula, so none was compared.", "Ho is calculated as trivalent, with its 4f electrons held in the core, so their moment and levels are left out. Its PAW file is pslibrary's, regenerated with an added f projector that was set by agreement with VASP.", "Holding 4f in the core leaves false steps in formation energy from one lanthanide to the next. The energy above the hull mostly cancels these steps. A frozen 4f shell overstates the lanthanides' contraction. In our r²SCAN tests against measured cells, insulators' volumes were typically 2% too large with Pr or Nd and 1 to 2% too small with Dy to Tm, against 0.5% too large with Y, La or Lu.", "r²SCAN puts Cu's and Ag's filled d levels too high, so such a compound's gap is typically 0.6 to 1.1 eV too narrow, and can close."], "structure": {"cell": {"a": 9.817, "c": 5.685}, "sites": [["Ho", "6c", 0.1303, 0.3576, 0], ["Cu", "2a", 0, 0, 0.4515], ["Si", "2b", "1/3", "2/3", 0.5892], ["S", "2b", "1/3", "2/3", 0.2197], ["S", "6c", 0.0958, 0.2579, 0.4687], ["S", "6c", 0.1058, 0.5824, 0.7388]], "relaxed_in": "r²SCAN", "before_relaxation": {"source": "a calculated one from the Materials Project", "space_group": "P6_3", "cell": {"a": 9.849, "c": 5.704}, "sites": [["Ho", "6c", 0.1304, 0.3573, 0], ["Cu", "2a", 0, 0, 0.4499], ["Si", "2b", "1/3", "2/3", 0.5887], ["S", "2b", "1/3", "2/3", 0.218], ["S", "6c", 0.0964, 0.2592, 0.469], ["S", "6c", 0.1054, 0.5825, 0.7393]]}}, "values": {"formation_energy_eV_per_atom": -1.768, "energy_above_hull_meV_per_atom": 0, "band_gap_eV": 2.1, "gap_is_direct": false, "least_direct_gap_eV": 2.33, "density_g_per_cm3": 5.67, "volume_Å3_per_atom": 19.77, "magnetic_order_without_4f_moments": "none", "dimensions_of_bonding": 3, "is_polar": true, "nearest_neighbours_Å": {"Si–S": 2.1, "Cu–S": 2.22, "Ho–S": 2.74}, "neighbours": {"Ho": "8 S at 2.74 to 3.14 Å and 1 Cu at 3.09 Å", "Cu": "3 S at 2.22 Å, 2 Cu at 2.84 Å and 3 Ho at 3.09 Å [CuS₃ trigonal plane]", "Si": "4 S (1 at 2.10 and 3 at 2.13 Å) [SiS₄ tetrahedron, angles 105 to 114°]", "S1": "1 Si at 2.10 Å and 3 Ho at 2.95 Å", "S2": "1 Cu at 2.22 Å and 4 Ho (3 at 2.74 to 2.80 and 1 at 3.14 Å)", "S3": "1 Si at 2.13 Å and 3 Ho (1 at 2.77, 1 at 2.87 and 1 at 2.99 Å)"}, "shortest_distances_of_other_pairs_Å": {"Ho–Si": 3.55}, "lowest_mixture_of_other_formulas": [{"formula": "Ho2S3", "space_group": "Ia-3", "share_of_atoms": 0.625, "formation_energy_eV_per_atom": -2.411, "structure_is_by_analogy": true}, {"formula": "Cu5Si2S7", "space_group": "C2", "share_of_atoms": 0.212, "formation_energy_eV_per_atom": -0.55, "structure_is_by_analogy": true}, {"formula": "SiS2", "space_group": "Ibam", "share_of_atoms": 0.153, "formation_energy_eV_per_atom": -0.759, "structure_is_from": "the Materials Project"}, {"formula": "Cu4Si", "space_group": "P2_13", "share_of_atoms": 0.009, "formation_energy_eV_per_atom": -0.081, "structure_is_from": "our own calculations"}], "energy_above_that_mixture_meV_per_atom": -27}, "notes_on_the_results": {"notes": ["Through its 8 S, Ho shares faces with 2 Ho, edges with 4 Ho, 1 Cu and 1 Si, and corners with 6 Ho, 2 Cu and 2 Si. Through its 3 S, Cu shares edges with 3 Ho, and corners with 6 Ho. Through its 4 S, Si shares edges with 3 Ho, and corners with 6 Ho.", "The formation energy is relative to hcp Ho (taken without spin, though weak 5d moments would lower that metal by about 20 meV per atom in r²SCAN with 4f frozen), fcc Cu, diamond Si and orthorhombic S₈.", "The Cu₅Si₂S₇ in the mixture lies 8 meV per atom below a measured form, which is in space group Cc (COD 2107232).", "The relaxed crystal is itself among the listed phases, one from the Materials Project, and the Materials Project or the COD lists a sample in its space group.", "No moments survive from a start with parallel spins.", "The band gap is indirect, from a point near k = (0, 0, 0.29) to K. The least direct gap lies at a point near k = (0.36, 0.23, 0). Here k is in the reciprocal axes of the conventional cell."]}, "run_times": {"relaxation_and_ground_state": ["The learned potential PET-OMat, first guess at the structure, which DFT may not use (24 atoms): 10 s on 4 vCPUs (Intel Xeon).", "Our DFT code, r²SCAN single point (24 atoms, 36 k-points, spin-polarised): 52 s on 4 vCPUs (AMD EPYC).", "Our DFT code, r²SCAN single point (24 atoms, 112 k-points): 18 s on 16 vCPUs (AMD EPYC).", "Our DFT code, r²SCAN relaxation (24 atoms, 36 k-points, 6 steps): 24 s on 16 vCPUs (AMD EPYC).", "Our DFT code, r²SCAN single point with band energies, 3 runs (24 atoms, 36 k-points): from 17 s (bands at 22 k-points) to 31 s (bands at 55 k-points) on 16 vCPUs (AMD EPYC), summing to 66 s.", "Together these used 33 vCPU-minutes."]}}